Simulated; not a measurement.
{"formula": "BaMgMnS3", "space_group": "Cmcm", "property": "magnetic ordering temperature, exchange couplings and magnons", "method": {"name": "r²SCAN linear response, with a classical Monte Carlo", "program": "The DFT code and UppASD 6.0.2", "known_error": "On insulators it came within a fifth of the measured ordering temperature for 10 of 16 in our first test, but within a quarter for only 3 of 11 in a second, where it gave 0.5 to 5 times the measured one."}, "notes": ["The spins are turned slightly, with all the electrons free to relax, and the energy is mapped on E = −Σ J e·e over pairs of unit vectors, so a positive J favours parallel spins.", "The magnons are from linear spin-wave theory without anisotropy.", "The response is on a k-mesh of 40 points, with 252 empty bands and a smearing of 0.05 eV.", "The Curie–Weiss temperature is much rougher than an ordering temperature, and can have the wrong sign where couplings compete.", "A coupling's neighbours are the number of such pairs that an atom of its first site has, on average.", "With the same couplings, quantum spins S would have mean-field and Curie–Weiss temperatures (S + 1)/S times as large as these classical ones.", "For Cr, Mn, Fe and Ni, r²SCAN's couplings are about 1.1 to 1.7 times too strong (judging by Alaei et al., arXiv:2504.15764). Classical spins order too low, which partly hides that in the temperature.", "The remaining notes are on the crystal's structure and ground state.", "r²SCAN can choose the wrong magnetic order, or give one to a crystal that really has none."], "caution": "Some of these results are doubtful; see the notes after them.", "values": {"neel_temperature_K": null, "mean_field_temperature_K": 257, "curie_weiss_temperature_K": -387, "model_keeps_the_order": true, "magnon_bandwidth_meV": 34, "fastest_magnon_speed_km_per_s": 21, "slowest_magnon_speed_km_per_s": 1.5, "mean_spins_with_what_they_induce_μB": {"Mn": 4.89}, "chief_couplings": [{"pair": "Mn–Mn", "distance_Å": 4.04, "neighbours": 2, "spins": "opposed", "J_meV": -32.5}, {"pair": "Mn–Mn", "distance_Å": 4.99, "neighbours": 2, "spins": "parallel", "J_meV": -7.3}, {"pair": "Mn–Mn", "distance_Å": 6.42, "neighbours": 4, "spins": "opposed", "J_meV": -4.0}, {"pair": "Mn–Mn", "distance_Å": 8.08, "neighbours": 4, "spins": "half opposed", "J_meV": -0.6}, {"pair": "Mn–Mn", "distance_Å": 8.08, "neighbours": 2, "spins": "parallel", "J_meV": 0.0}]}, "structure": {"cell": {"a": 4.037, "b": 13.673, "c": 9.859}, "sites": [["Ba", "4c", 0, 0.2517, 0.25], ["Mg", "4a", 0, 0, 0], ["Mn", "4c", 0, 0.5276, 0.25], ["S", "4c", 0, 0.9345, 0.25], ["S", "8f", 0, 0.3733, 0.5555]], "relaxed_in": "r²SCAN", "starting_structure": "a calculated one from the Open Quantum Materials Database"}, "ground_state": {"method": "r²SCAN", "program": "dft", "energy_above_hull_meV_per_atom": 51, "magnetic_order": "antiferromagnetic"}, "notes_on_the_results": {"notes": ["In this calculation it is an insulator.", "All of one atom's couplings add up to: Mn +66.7 meV. In such a sum each counts as positive where it favours this order. The model fades them out between 7 and 14 Å, and each sum is of the faded ones, though the chief couplings are given whole. In the model, parallel spins lie 83 meV per spin above this order, with the structure held.", "In the model this order is stable against every small turn, so no spiral, canting or other order lies lower.", "In a classical Monte Carlo (UppASD) it orders at 35 K, against 257 K in mean field. Many other orders have almost the same energy, and the order in which the simulated sample began may only be frozen in, so the Monte Carlo's figure is an upper bound.", "The remaining notes are on the crystal's structure and ground state.", "Without a U, the gap in r²SCAN of a compound with moments on an open d shell can be several times too narrow."]}, "run_times": {"this_property": ["r²SCAN single point (24 atoms, 36 k-points, spin-polarised, light settings): 10 s on 16 vCPUs (AMD EPYC).", "r²SCAN single point with exchange couplings (24 atoms, 40 k-points, spin-polarised): 5.2 min on 16 vCPUs (AMD EPYC).", "UppASD, classical Heisenberg Monte Carlo temperature scan with the model's ground state and spin waves (4 spins and 172 couplings per cell, supercells of some thousands of spins): 55 s on 16 vCPUs (AMD EPYC).", "Together these used 1.7 vCPU-hours."]}}